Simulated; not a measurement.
{"formula": "Ca6Bi2AsP", "space_group": "P2_1/c", "property": "lattice thermal conductivity", "of": {"temperature_K": 600}, "method": {"name": "the phonons' Boltzmann equation with three-phonon, four-phonon and isotope scattering, and wave-like tunnelling between branches, on forces from r²SCAN+rVV10", "program": "The DFT code, phono3py 4.13 and FourPhonon 1.3, with our own scripts for the force constants", "known_error": "In our tests near 300 K, some in PBEsol, crystals that were too anharmonic for this method or had imaginary modes came out at 0.3 to 4 times the measured value."}, "notes": ["As and P are ordered here on sites with like surroundings, over which a real sample may mix them at random. The conductivity is the ordered model's. Scattering by disorder is left out, so the disordered alloy's may be several times lower, above all where it mixes unlike masses.", "An element's sites are numbered in the order in which the structure lists them.", "Wavevectors q are in the reciprocal axes of the conventional cell.", "The vibrations are calculated without spin–orbit coupling, which can shift them with such heavy atoms.", "The remaining notes are on the crystal's structure and ground state.", "Without spin–orbit coupling, the gap in r²SCAN+rVV10 of a compound of Pb, Bi or Po can be far wider than the real one, as it is in PbTe and Bi₂Te₃.", "With spin–orbit coupling a gap in r²SCAN+rVV10 is usually too narrow, so it needn't be nearer the real one than the gap without."], "caution": "Some of these results are doubtful; see the notes after them.", "values": {"conductivity_W_per_m_K": null}, "structure": {"cell": {"a": 7.514, "b": 7.875, "c": 13.065, "beta": 125.12}, "sites": [["Ca", "4e", 0.1447, 0.0444, 0.2525], ["Ca", "4e", 0.2504, 0.6944, 0.054], ["Ca", "4e", 0.3635, 0.1993, 0.0547], ["Bi", "4e", 0.2678, 0.0653, 0.7499], ["As", "2a", 0, 0, 0], ["P", "2d", 0.5, 0, 0.5]], "relaxed_in": "r²SCAN+rVV10", "starting_structure": "a calculated one from the Alexandria database"}, "ground_state": {"method": "r²SCAN+rVV10", "program": "dft", "energy_above_hull_meV_per_atom": 6, "magnetic_order": "none"}, "notes_on_the_results": {"notes": ["The conductivity isn't settled, since at 600 K the calculated widths of its phonons are on average 9.4% of their frequencies, and we trust this perturbation theory only up to 8%. The fitted force constants give no imaginary phonon.", "The solution itself came to 0.56 W/(m K), as a mean over directions. That and the figures below may be far off, and count as no values. In our tests, crystals that were too anharmonic mostly came out at 0.4 to 0.9 times their measured conductivities, but CuI at 4 times. The force constants were fitted to the forces in 70 randomly displaced supercells, with Born charges found by perturbation theory with r²SCAN.", "By direction, the solution came to 0.53 W/(m K) along a, 0.55 along b and 0.57 along c, and its principal values are 0.53, 0.55 and 0.60. The lowest lies 4° from a.", "The heat capacity is 1.29 MJ/(m³ K). In displacements as large as classical thermal motion's, the cubic forces are 27% of the harmonic ones. The strongest bonds set that figure, which says little of a loosely held atom. Over all the modes, most of which carry little heat, the phonons' widths are on average 9.4% of their frequencies. Four-phonon collisions make 21% of the scattering of those that carry the heat.", "Half of the heat is carried by phonons below 33 cm⁻¹, and nine tenths below 206, in a spectrum that reaches 320. Half is carried by free paths of over 2.4 nm, in modes that hold 1.2% of the heat capacity. Half is carried by phonons that are faster than 1.7 km/s, and half by those that live longer than 2.0 ps. These medians follow whichever modes still carry the heat, so more scattering can raise them.", "By frequency, in steps of 25 cm⁻¹ from zero, the shares of the heat are 38, 18, 4, 4, 5, 4, 3, 10 and 8%, with 5% above 225. By branch, counted from the lowest at each wavevector, the first 6 carry 17, 18, 17, 1, 1 and 0%, and the other 54 together 45%.", "These are the 8 modes with the largest shares of the heat on this mesh of 315 wavevectors, each with its number of equivalent wavevectors, its frequency, speed and lifetime, and their joint share: branch 3 at q = (0, 1/7, 0), ×2, 24 cm⁻¹, 3.5 km/s, 14 ps, 4.3%; branch 3 at q = (1/9, 0, −1/45), ×2, 22 cm⁻¹, 3.5 km/s, 11 ps, 3.1%; branch 3 at q = (1/9, 0, −2/9), ×2, 23 cm⁻¹, 3.5 km/s, 9.7 ps, 2.8%; branch 2 at q = (0, 0, 1/5), ×2, 15 cm⁻¹, 2.4 km/s, 16 ps, 2.1%; branch 1 at q = (1/9, 0, −2/9), ×2, 13 cm⁻¹, 2.0 km/s, 20 ps, 1.9%; branch 2 at q = (0, 1/7, 0), ×2, 15 cm⁻¹, 2.4 km/s, 13 ps, 1.9%; branch 3 at q = (0, 0, 1/5), ×2, 24 cm⁻¹, 3.4 km/s, 6.6 ps, 1.8%; branch 1 at q = (1/9, 1/7, −2/9), ×4, 17 cm⁻¹, 1.9 km/s, 12 ps, 1.8%. The modes nearest Γ also stand for the longer waves that the mesh misses, so their shares, and those of the lowest frequencies, depend on the mesh. The four-phonon rates are sampled at random, so the lifetime and share of a mode that is scattered mostly that way can be far off.", "It would be 17% higher without four-phonon scattering, the same with one isotope of each element, and the same by relaxation times, which treat every collision as resisting the flow. Tunnelling between modes gives 43% of it, or 0.24 W/(m K), which is left out of the shares of the heat above. Our own correction for the longest sound waves, which phono3py's mesh samples poorly, gives 9% of the conductivity. In grains of 100 nm, whose walls scatter every phonon, it is 0.52 W/(m K), or 93% as much. That includes 0.24 W/(m K) of tunnelling, which was calculated again with the walls' scattering added to the modes' widths. Of the heat in those grains, tunnelling aside, half is carried below 47 cm⁻¹ and nine tenths below 210, and the lowest three branches carry 47%. With tunnelling, the conductivity within such a grain is 0.49 W/(m K) along a, 0.51 along b and 0.54 along c. Tunnelling isn't calculated again for the mean values without four-phonon scattering and with one isotope of each element, but is held at 0.24 W/(m K).", "By the fitted force constants, the lowest optical mode at Γ is 35 cm⁻¹, with 74% of its kinetic energy on Bi and 23% on Ca (11% on Ca3 and 11% on Ca2); and the lowest mode of the waves that double the cell, at q = (1/2, 1/2, 1/2), is 27 cm⁻¹, with 72% of its kinetic energy on Bi and 22% on Ca (20% on Ca1). Under 40 cm⁻¹ the fit can be off by tens of cm⁻¹, and can hide a weak instability. A mode can be low because its atoms are heavy, so these shares needn't show which atom is held most loosely.", "At 600 K its phonons are strongly damped. Heat then also shifts their frequencies, which is left out, and can change the value by a third or more.", "A separate calculation of its harmonic spectrum, by frozen waves, found no imaginary mode at its own wavevectors."]}, "run_times": {"this_property": ["Drawing of randomly displaced supercells: 1 s on 4 vCPUs (AMD EPYC).", "r²SCAN+rVV10 single point, 74 runs: from 14 s (60 atoms, 4 k-points) to 1.9 min (100 atoms, 6 k-points) on 16 vCPUs, summing to 45 min.", "r²SCAN DFPT permittivity and Born charges with their ground state (20 atoms, 36 k-points, further k-points of its own for the field's response): 3.0 min on 16 vCPUs (AMD EPYC).", "phono3py and FourPhonon, phonon Boltzmann transport with three-phonon scattering and randomly sampled four-phonon processes, after a fit of force constants to given forces (20 atoms, 315 three-phonon q-points): 5.9 min on 16 vCPUs (AMD EPYC).", "Together these used 14 vCPU-hours."]}}